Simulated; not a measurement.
{"material": "amorphous ErTaO₄ on monolayer WS₂", "family": "amorphous insulators on monolayer channels", "design": {"channel": "WS2", "host": "Ta", "guest": "Er", "share": 0.5, "nitrogen": 0}, "what": "one periodic stack of amorphous ErTaO₄ and monolayer WS₂, with two interfaces", "formula": "Er18Ta18W12H8O76S24", "method": "A stack is periodic, with one perfect trigonal prismatic sheet of 12 formula units between the two faces of a film of the insulator. The film was melted and quenched alone by the learned potential PET-MAD, with every mass set to 25 u, and four hydrogens on each face, which extra anions balance (two H₂O in an oxide). Restraints kept it within 21 Å, the anions apart, and each hydrogen on an anion near its face. That potential, with D3's dispersion, laid the sheet on the film and set the stack's height. Then r²SCAN+rVV10 relaxed its atoms for up to about eight steps at Γ, and r²SCAN at one other k-point lined up the sheet and the film's middle by the potentials at their atoms. The insulator's edges are medians over 6 cells of the glass alone, which PET-MAD quenched and r²SCAN relaxed. They are from PBE0 with 1/ε∞ of exact exchange, in one snapshot of PET-MAD's zero-point and 300 K vibrations. The sheet is cut from the 2H crystal, as r²SCAN+rVV10 relaxes that. Its edges are the free sheet's in HSE06, each moved as spin–orbit coupling moves r²SCAN's. The code is our DFT code, but for the crystal, the spin–orbit shifts and the glass's ε∞, which are VASP's.", "check_against_measurements": {"summary": "This method failed its check, against 20 barriers for holes by photoemission on MoS₂ and WS₂ of one or more layers. A change of insulator was 1.31 eV off (root mean square), where 0.5 was allowed and predicting no change gives 1.28. The values were 1.0 eV off, and the worst, one each of TiO₂ and ZnO, 2.5 eV. Three changes of channel on silica were 0.95 eV off, against 0.57. Six conduction edges by internal photoemission were from 0.4 eV too low to 1.4 eV too high. These figures are from before hydrogen was tethered to the anions in the melt. The channel's gap, which the barrier for electrons subtracts, is unchecked, as are the density, the permittivity and the bonds.", "properties": {}}, "known_limit": "Where our DFT code holds a lanthanide's 4f shell in the core, it uses pslibrary's PAW files with an added f projector. That projector was set by agreement with VASP, so a repeat in VASP isn't wholly independent.", "caveats": ["The barriers rest on the dipoles of the film's faces, which the potential and the assumed amount of hydrogen set, and the standard errors leave that out. The potential feels no long-range field, and nothing keeps a film unpolarised. So a stack's barriers are for the film's middle, between faces whose own can differ by 2 eV. An insulator that is grown on a sheet may meet it quite differently, and its screening of the sheet's gap isn't included.", "A stack has a gap if r²SCAN gives it over 0.3 eV at its one k-point. The others are averaged in, and the mean is unsound if they are the majority.", "The learned potential treated Er as Y. DFT has Er with its 4f shell in the core, so the edges leave out any 4f levels.", "By our own rule, a cell is partly crystallised if its cations' strongest Bragg peak is over half a perfect crystal's. Glassy ones have 0.15 to 0.4 of it, and some lie between.", "The hybrid's gaps of these glasses can miss those of real films by about 2 eV either way. Silica's is 9.9 eV against a measured 8.9 (Afanas'ev and Stesmans, 2000).", "The quick quench leaves defects in some films, such as molecules of water, or silicon with under four anions."], "this_stack": {"electron_barrier_ev": 1.81, "hole_barrier_ev": 1.802, "r2scan_gap_at_one_k_point_ev": 2.478}, "mean_of_all_stacks": {"electron_barrier_ev": 1.552, "hole_barrier_ev": 2.058, "percent_with_a_gap": 100.0}, "partly_crystallised": false, "strongest_bragg_peak_of_the_cations": 0.31, "closest_pair_across_without_hydrogen": {"atoms": "S–O", "angstrom": 2.92}, "hydrogens_on_no_anion": 0, "oxygens_with_two_or_more_hydrogens": 2, "quench_ps": 15.3, "structure_from_learned_potential": {"lattice_angstrom": [[10.97, 0.0, 0.0], [-5.485, 9.5, 0.0], [0.0, 0.0, 24.459]], "sites_fractional": [["W", 0.1663, 0.6731, 0.0498], ["S", 0.8318, 0.3379, 0.986], ["S", 0.8339, 0.3411, 0.1134], ["W", 0.3328, 0.0057, 0.0509], ["S", 0.9996, 0.673, 0.986], ["S", 0.9992, 0.6717, 0.1138], ["W", 0.1663, 0.1725, 0.05], ["S", 0.8329, 0.8398, 0.9868], ["S", 0.8325, 0.8387, 0.1143], ["W", 0.3338, 0.5058, 0.0494], ["S", 0.9986, 0.1714, 0.986], ["S", 0.0003, 0.1728, 0.1132], ["W", 0.4982, 0.838, 0.0514], ["S", 0.1664, 0.5059, 0.9857], ["S", 0.1675, 0.5064, 0.1126], ["W", 0.499, 0.3389, 0.0503], ["S", 0.1667, 0.0053, 0.9867], ["S", 0.1658, 0.0063, 0.1147], ["W", 0.666, 0.6722, 0.0502], ["S", 0.333, 0.3387, 0.9859], ["S", 0.3324, 0.3397, 0.1138], ["W", 0.8337, 0.006, 0.0508], ["S", 0.501, 0.6743, 0.9862], ["S", 0.4993, 0.6711, 0.1142], ["W", 0.6657, 0.1735, 0.0512], ["S", 0.334, 0.8403, 0.9867], ["S", 0.3314, 0.8386, 0.1146], ["W", 0.8325, 0.5059, 0.0496], ["S", 0.4993, 0.1717, 0.9869], ["S", 0.4988, 0.1731, 0.1148], ["W", 0.9996, 0.8389, 0.0505], ["S", 0.6652, 0.5056, 0.9862], ["S", 0.6663, 0.5059, 0.1138], ["W", 0.9994, 0.3387, 0.0494], ["S", 0.6651, 0.006, 0.9894], ["S", 0.6671, 0.0066, 0.1151], ["O", 0.798, 0.3873, 0.5641], ["O", 0.0242, 0.3038, 0.735], ["Er", 0.1996, 0.6779, 0.6612], ["O", 0.8408, 0.3504, 0.2807], ["Ta", 0.4447, 0.415, 0.3155], ["Ta", 0.3432, 0.7095, 0.7876], ["Ta", 0.0235, 0.4366, 0.5667], ["O", 0.3683, 0.3316, 0.5029], ["O", 0.237, 0.7668, 0.3341], ["O", 0.5142, 0.8611, 0.7675], ["O", 0.329, 0.2632, 0.2696], ["O", 0.1921, 0.5052, 0.2914], ["Er", 0.2098, 0.3514, 0.6869], ["O", 0.4575, 0.9642, 0.3992], ["O", 0.2704, 0.0592, 0.4644], ["Er", 0.8969, 0.6518, 0.6402], ["O", 0.6922, 0.6274, 0.6096], ["O", 0.9004, 0.5635, 0.3431], ["O", 0.0512, 0.6303, 0.5858], ["Ta", 0.9289, 0.2163, 0.4288], ["O", 0.9632, 0.9026, 0.4957], ["Er", 0.7211, 0.9495, 0.3591], ["O", 0.5826, 0.785, 0.6573], ["O", 0.887, 0.0265, 0.6703], ["O", 0.8032, 0.9616, 0.7727], ["O", 0.9997, 0.3298, 0.2102], ["O", 0.7266, 0.3929, 0.4124], ["O", 0.151, 0.4675, 0.6223], ["Er", 0.0782, 0.6016, 0.4124], ["Er", 0.6543, 0.2981, 0.6487], ["O", 0.7902, 0.1992, 0.3678], ["Ta", 0.8875, 0.3511, 0.7414], ["O", 0.067, 0.1235, 0.2518], ["O", 0.6026, 0.6466, 0.7601], ["O", 0.3541, 0.784, 0.5991], ["O", 0.7439, 0.9315, 0.5563], ["Ta", 0.4041, 0.177, 0.5171], ["O", 0.4094, 0.6579, 0.8455], ["O", 0.4882, 0.8612, 0.3029], ["Er", 0.9877, 0.2705, 0.3013], ["O", 0.3563, 0.3666, 0.3809], ["O", 0.98, 0.8354, 0.7875], ["O", 0.2532, 0.047, 0.3465], ["Er", 0.2623, 0.4201, 0.4522], ["O", 0.6717, 0.5459, 0.5], ["Er", 0.7261, 0.7921, 0.4889], ["O", 0.9039, 0.4904, 0.7888], ["O", 0.8672, 0.3126, 0.4759], ["Er", 0.1129, 0.8256, 0.5273], ["O", 0.5517, 0.1539, 0.3192], ["Ta", 0.1972, 0.0562, 0.2763], ["O", 0.8015, 0.0416, 0.2763], ["Ta", 0.3965, 0.9682, 0.3226], ["O", 0.8936, 0.4366, 0.6718], ["O", 0.739, 0.6784, 0.8629], ["O", 0.239, 0.7597, 0.4692], ["O", 0.4313, 0.4906, 0.654], ["Er", 0.0881, 0.0291, 0.4242], ["O", 0.9647, 0.1025, 0.3676], ["O", 0.2711, 0.5868, 0.7278], ["Ta", 0.7254, 0.3284, 0.338], ["O", 0.1789, 0.1928, 0.6236], ["O", 0.0468, 0.8083, 0.3987], ["Ta", 0.9253, 0.7439, 0.3416], ["O", 0.296, 0.9014, 0.7015], ["O", 0.7841, 0.0326, 0.4525], ["Er", 0.2705, 0.0612, 0.6435], ["O", 0.5699, 0.7872, 0.4252], ["O", 0.5826, 0.359, 0.8057], ["O", 0.7094, 0.0041, 0.8698], ["Ta", 0.4308, 0.831, 0.4513], ["Er", 0.4959, 0.4849, 0.5678], ["O", 0.6169, 0.0407, 0.6166], ["Ta", 0.7603, 0.439, 0.4879], ["O", 0.4551, 0.2031, 0.6983], ["O", 0.3117, 0.6242, 0.4002], ["Er", 0.9755, 0.0452, 0.5863], ["O", 0.6176, 0.4262, 0.3161], ["O", 0.1311, 0.0254, 0.7181], ["O", 0.1419, 0.4829, 0.5066], ["O", 0.4732, 0.5978, 0.303], ["Ta", 0.1653, 0.8745, 0.7598], ["O", 0.937, 0.2344, 0.5724], ["O", 0.0624, 0.3897, 0.3898], ["Ta", 0.5385, 0.8388, 0.5879], ["Er", 0.6743, 0.9935, 0.7043], ["O", 0.0458, 0.7161, 0.7085], ["Er", 0.6435, 0.8034, 0.8326], ["O", 0.4847, 0.2769, 0.589], ["O", 0.3153, 0.3212, 0.7591], ["O", 0.9427, 0.5949, 0.4805], ["O", 0.5864, 0.2237, 0.4948], ["O", 0.7885, 0.783, 0.3656], ["O", 0.7062, 0.2009, 0.7192], ["O", 0.6833, 0.4918, 0.6973], ["O", 0.3044, 0.0508, 0.7993], ["O", 0.8225, 0.7636, 0.6974], ["O", 0.2131, 0.7653, 0.809], ["O", 0.8273, 0.2371, 0.8214], ["Er", 0.7631, 0.5736, 0.7877], ["O", 0.0822, 0.2105, 0.4649], ["Ta", 0.334, 0.6566, 0.3237], ["O", 0.5179, 0.9335, 0.5133], ["Ta", 0.418, 0.2351, 0.77], ["O", 0.0245, 0.8703, 0.2831], ["Ta", 0.9305, 0.9384, 0.7293], ["Er", 0.725, 0.132, 0.533], ["O", 0.3153, 0.9896, 0.2517], ["O", 0.0413, 0.8794, 0.6051], ["O", 0.3117, 0.0115, 0.5614], ["Ta", 0.607, 0.6181, 0.684], ["O", 0.5074, 0.6852, 0.5363], ["H", 0.0843, 0.3869, 0.189], ["H", 0.9481, 0.3803, 0.2111], ["H", 0.9663, 0.0544, 0.2495], ["H", 0.7372, 0.0321, 0.2476], ["H", 0.6775, 0.026, 0.9029], ["H", 0.7811, 0.136, 0.8381], ["H", 0.8057, 0.7087, 0.8924], ["H", 0.7976, 0.2888, 0.8442]]}, "structure_after_r2scan": {"lattice_angstrom": [[10.97, 0.0, 0.0], [-5.485, 9.5, 0.0], [0.0, 0.0, 24.459]], "sites_fractional": [["W", 0.171, 0.7056, 0.05], ["S", 0.8365, 0.3711, 0.9864], ["S", 0.8388, 0.3729, 0.1146], ["W", 0.3377, 0.0382, 0.0507], ["S", 0.0037, 0.705, 0.9859], ["S", 0.0045, 0.7052, 0.1144], ["W", 0.1708, 0.2047, 0.0498], ["S", 0.8372, 0.8714, 0.986], ["S", 0.8376, 0.8716, 0.1146], ["W", 0.3382, 0.5384, 0.0498], ["S", 0.0035, 0.2041, 0.9855], ["S", 0.0046, 0.2037, 0.1136], ["W", 0.5034, 0.8711, 0.0509], ["S", 0.1709, 0.5383, 0.9858], ["S", 0.1717, 0.5389, 0.1135], ["W", 0.5038, 0.3715, 0.0506], ["S", 0.1714, 0.0377, 0.9861], ["S", 0.1707, 0.0386, 0.1146], ["W", 0.6709, 0.705, 0.0504], ["S", 0.3381, 0.3716, 0.9858], ["S", 0.3365, 0.3715, 0.1144], ["W", 0.8378, 0.038, 0.0503], ["S", 0.505, 0.7061, 0.986], ["S", 0.5039, 0.7042, 0.1146], ["W", 0.6704, 0.2059, 0.0514], ["S", 0.3381, 0.8722, 0.9861], ["S", 0.3367, 0.871, 0.1149], ["W", 0.8375, 0.5386, 0.0504], ["S", 0.5044, 0.205, 0.9866], ["S", 0.5033, 0.2052, 0.1153], ["W", 0.004, 0.8715, 0.0503], ["S", 0.6703, 0.5378, 0.9863], ["S", 0.6708, 0.5384, 0.1147], ["W", 0.0041, 0.3708, 0.0499], ["S", 0.6698, 0.0397, 0.9881], ["S", 0.6712, 0.0382, 0.1152], ["O", 0.7907, 0.371, 0.5641], ["O", 0.0254, 0.2989, 0.7295], ["Er", 0.1956, 0.6687, 0.6577], ["O", 0.8453, 0.344, 0.2845], ["Ta", 0.4472, 0.4092, 0.3177], ["Ta", 0.3461, 0.702, 0.7819], ["Ta", 0.0162, 0.4256, 0.5651], ["O", 0.3657, 0.3218, 0.5035], ["O", 0.2388, 0.7491, 0.3368], ["O", 0.5173, 0.8535, 0.7617], ["O", 0.3259, 0.2549, 0.2739], ["O", 0.2068, 0.4913, 0.2967], ["Er", 0.209, 0.3452, 0.6814], ["O", 0.4377, 0.9561, 0.4039], ["O", 0.2512, 0.0421, 0.471], ["Er", 0.8965, 0.6436, 0.6389], ["O", 0.6934, 0.6139, 0.6075], ["O", 0.9038, 0.5514, 0.3512], ["O", 0.047, 0.6214, 0.5842], ["Ta", 0.928, 0.2068, 0.43], ["O", 0.9567, 0.8886, 0.4973], ["Er", 0.7281, 0.944, 0.3607], ["O", 0.5885, 0.7768, 0.6549], ["O", 0.8843, 0.0128, 0.6673], ["O", 0.8011, 0.9504, 0.7695], ["O", 0.0158, 0.3477, 0.2156], ["O", 0.7115, 0.3711, 0.4134], ["O", 0.1454, 0.4584, 0.6198], ["Er", 0.0796, 0.5862, 0.4176], ["Er", 0.6513, 0.2898, 0.6475], ["O", 0.7887, 0.1849, 0.3692], ["Ta", 0.8861, 0.342, 0.7374], ["O", 0.0617, 0.1154, 0.2562], ["O", 0.599, 0.634, 0.7565], ["O", 0.3547, 0.7662, 0.5983], ["O", 0.7442, 0.922, 0.5541], ["Ta", 0.3986, 0.1649, 0.5194], ["O", 0.4131, 0.6503, 0.8397], ["O", 0.4918, 0.855, 0.3084], ["Er", 0.9874, 0.2605, 0.3043], ["O", 0.3645, 0.3667, 0.384], ["O", 0.9782, 0.8239, 0.7848], ["O", 0.2446, 0.0443, 0.3533], ["Er", 0.258, 0.4041, 0.4538], ["O", 0.6688, 0.5348, 0.4986], ["Er", 0.7256, 0.7888, 0.4843], ["O", 0.8956, 0.4767, 0.7857], ["O", 0.8585, 0.2974, 0.4758], ["Er", 0.1118, 0.8225, 0.5274], ["O", 0.5491, 0.1398, 0.3205], ["Ta", 0.1912, 0.0489, 0.283], ["O", 0.8006, 0.0358, 0.278], ["Ta", 0.3935, 0.9533, 0.326], ["O", 0.8898, 0.4284, 0.6685], ["O", 0.7434, 0.6754, 0.8566], ["O", 0.2341, 0.7479, 0.4729], ["O", 0.4284, 0.4837, 0.6487], ["Er", 0.0757, 0.0122, 0.4267], ["O", 0.9669, 0.0961, 0.3683], ["O", 0.2711, 0.5798, 0.7221], ["Ta", 0.7205, 0.3138, 0.3396], ["O", 0.1745, 0.1815, 0.6212], ["O", 0.0574, 0.7978, 0.4039], ["Ta", 0.926, 0.7316, 0.3508], ["O", 0.2903, 0.8888, 0.6971], ["O", 0.7876, 0.0192, 0.4527], ["Er", 0.2666, 0.053, 0.6429], ["O", 0.5662, 0.7883, 0.4194], ["O", 0.5759, 0.3493, 0.8026], ["O", 0.7, 0.9845, 0.8677], ["Ta", 0.424, 0.8195, 0.4526], ["Er", 0.5008, 0.4789, 0.5644], ["O", 0.6163, 0.0271, 0.6145], ["Ta", 0.7531, 0.4242, 0.4881], ["O", 0.454, 0.1878, 0.6959], ["O", 0.3086, 0.6095, 0.4069], ["Er", 0.9718, 0.0317, 0.5848], ["O", 0.619, 0.4158, 0.3162], ["O", 0.1282, 0.0122, 0.7152], ["O", 0.1322, 0.4698, 0.5036], ["O", 0.4866, 0.5968, 0.3068], ["Ta", 0.1629, 0.862, 0.7569], ["O", 0.9325, 0.2231, 0.5712], ["O", 0.0619, 0.3777, 0.3907], ["Ta", 0.5396, 0.8275, 0.5861], ["Er", 0.6791, 0.9851, 0.7005], ["O", 0.0429, 0.7033, 0.7062], ["Er", 0.6418, 0.7921, 0.8268], ["O", 0.4807, 0.2692, 0.5891], ["O", 0.3106, 0.3095, 0.7517], ["O", 0.9361, 0.5766, 0.4805], ["O", 0.5788, 0.2073, 0.4966], ["O", 0.8055, 0.7883, 0.3827], ["O", 0.7072, 0.1899, 0.7145], ["O", 0.6786, 0.478, 0.6952], ["O", 0.3021, 0.0413, 0.7959], ["O", 0.8198, 0.75, 0.6954], ["O", 0.2166, 0.757, 0.8053], ["O", 0.8272, 0.2222, 0.8175], ["Er", 0.7534, 0.5567, 0.7841], ["O", 0.0807, 0.1983, 0.4658], ["Ta", 0.3418, 0.6454, 0.3303], ["O", 0.5185, 0.9246, 0.5128], ["Ta", 0.4129, 0.2243, 0.7662], ["O", 0.0178, 0.8603, 0.2927], ["Ta", 0.9282, 0.925, 0.727], ["Er", 0.7222, 0.1192, 0.5334], ["O", 0.3039, 0.975, 0.2585], ["O", 0.0395, 0.8706, 0.6052], ["O", 0.3113, 0.9986, 0.5639], ["Ta", 0.604, 0.6065, 0.6805], ["O", 0.5102, 0.6764, 0.5321], ["H", 0.1085, 0.4276, 0.2096], ["H", 0.9537, 0.3861, 0.2221], ["H", 0.9614, 0.0458, 0.2527], ["H", 0.733, 0.0233, 0.2503], ["H", 0.6504, 0.0031, 0.8958], ["H", 0.779, 0.1227, 0.8344], ["H", 0.8298, 0.724, 0.8771], ["H", 0.8115, 0.2811, 0.8423]]}, "definitions": "The barrier for holes is the channel's valence edge less the insulator's, and that for electrons is the insulator's conduction edge less the channel's. By our own rule, the glass's valence edge passes over one filled level for every 20 anions, which in oxides usually puts it 0.2 to 0.7 eV under the highest, and with nitrogen can put it further. Its conduction edge passes over up to as many empty levels that are spread over fewer than ten atoms.", "run_times": ["r²SCAN and HSE06 on the channel in our DFT code, 2 runs (3 to 12 atoms): 22 to 28 s each on 16 vCPUs (AMD EPYC, Intel Xeon).", "melt, quench and vibrations of the glass with PET-MAD, 6 runs (96 atoms): 819 to 1,031 s each on 4 vCPUs (Intel Xeon).", "r²SCAN relaxation of the glass in our DFT code, 6 runs (96 atoms): 144 to 791 s each on 16 vCPUs (AMD EPYC, Intel Xeon).", "levels of the glass in our DFT code, once with HSE06 and twice with dielectric-dependent PBE0, 6 runs (96 atoms): 209 to 1,172 s each on 16 vCPUs (AMD EPYC, Intel Xeon).", "melt and quench of the film with PET-MAD, 16 runs (120 atoms): 681 to 2,093 s each on 4 vCPUs (AMD EPYC, Intel Xeon).", "relaxation of the sheet on the film with PET-MAD and D3, 16 runs (156 atoms): 253 to 636 s each on 4 vCPUs (AMD EPYC, Intel Xeon).", "r²SCAN+rVV10 relaxation of the stack in our DFT code, 16 runs (156 atoms): 68 to 209 s each on 16 vCPUs (AMD EPYC, Intel Xeon)."]}